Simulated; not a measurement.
{"formula": "VPt6In", "space_group": "P4/mmm", "property": "magnetic moments under pressure", "method": {"name": "r²SCAN, from cells of slightly less and more volume with the shape and atoms relaxed, at 0 K", "program": "dft", "known_error": "In our tests of r²SCAN on three strongly magnetic metals, the net moment's fall with pressure was within 12% of the measured one in two of them, but three times too small in YFe₂, and in 29 crystals whose d ln m/d ln V was 1 or more, another meta-GGA found no magnetic order in half, and typically differed by a factor of two in the rest."}, "notes": ["The values leave out spin–orbit coupling.", "The remaining notes are on the crystal's structure and ground state.", "r²SCAN can give a metal moments that are too large, or that the real one lacks, and can choose the wrong order."], "caution": "The crystal's structure or ground state is in some doubt; see the notes after the results.", "structure": {"cell": {"a": 3.947, "c": 7.94}, "sites": [["V", "1a", 0, 0, 0], ["Pt", "1c", 0.5, 0.5, 0], ["Pt", "1d", 0.5, 0.5, 0.5], ["Pt", "4i", 0, 0.5, 0.2372], ["In", "1b", 0, 0, 0.5]], "relaxed_in": "r²SCAN", "starting_structure": "a calculated one from the Alexandria database"}, "values": {"log_moment_slope_with_log_volume": 1.73, "hydrostatic_bulk_modulus_GPa": 233}, "ground_state": {"method": "r²SCAN", "program": "dft", "energy_above_hull_meV_per_atom": 0, "magnetic_order": "antiferromagnetic", "kind_of_order_is_decided_in_this_method": false}, "notes_on_the_results": {"notes": ["With 2% less and more volume (steps of 0.02 in ln V), and the shape and atoms relaxed, in the same magnetic order, the pressure changes by +4.92 and −4.41 GPa, which is a bulk modulus of 233 GPa. Each 1% of volume changes a by 0.32% and c by 0.36%.", "The integral of the spin density's size, which is 0.23 μB per atom, changes by −3.43% when squeezed and by +3.50% when stretched, so d ln m/d ln V is 1.73.", "The remaining notes are on the crystal's structure and ground state.", "The magnetic order is undecided, since the lowest states are too close to rank with confidence."]}, "run_times": {"this_property": ["r²SCAN relaxation in a fixed cell, 5 runs (16 atoms, 392 k-points, spin-polarised): from 18 s (1 step) to 58 s (3 steps) on 16 vCPUs (AMD EPYC), summing to 3.6 min."]}}